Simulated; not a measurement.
{"formula": "GdCu2Si2", "space_group": "I4/mmm", "property": "surface energy and work function", "of": {"face": "(1 0 1)", "termination": "half a plane of Gd, with Cu at 0.92 Å beneath it as cut"}, "method": {"name": "r²SCAN on a slab", "program": "dft", "known_error": "In our r²SCAN tests on four faces of Fe and Ni, work functions were 0.25 to 1.0 eV too low, and Fe's mean surface energy matched measurement; other magnets' are untested."}, "notes": ["The slab was started in the crystal's magnetic order, and no other was tried at the face.", "The surface stress is rough: in our test on one face of a metal, it went from 0.8 to 1.9 N/m with the mesh and the thickness.", "The moments are sizes, for each element's outermost atoms, however deep those lie. Each is within a sphere whose radius is about 0.4 of its atom's shortest bond, so a change in that bond at the face changes the value by that alone.", "The cut leaves half of one plane on each side, and a face that ends in a whole plane can have very different values.", "The cut breaks 18.8 Gd–Cu (3.18 Å), 18.8 Gd–Si (3.06 Å), 9.4 Cu–Cu (2.82 Å) and 9.4 Cu–Si (2.38 Å) bonds per nm², for the two new faces together.", "The slab is bare and stoichiometric. A learned potential (PET-OMat, with Tb for Gd) chose its cut and starting positions, from which r²SCAN relaxed it. A reconstruction may have been missed, and no other thickness was tried.", "The remaining notes are on the crystal's structure and ground state.", "r²SCAN can choose the wrong magnetic order in a metal."], "values": {"surface_energy_J_per_m2": 1.68, "work_function_eV": 3.18, "tensile_surface_stress_averaged_over_directions_N_per_m": 0.8, "outer_atoms_move_out_from_slab_middle_A": {"Gd": -0.25}, "moment_within_spheres_of_topmost_atoms_μB": {"Gd": 7.13}, "their_moment_within_spheres_in_the_crystal_μB": {"Gd": 7.08}}, "structure": {"cell": {"a": 3.991, "c": 9.901}, "sites": [["Gd", "2a", 0, 0, 0], ["Cu", "4d", 0, 0.5, 0.25], ["Si", "4e", 0, 0, 0.3807]], "relaxed_in": "r²SCAN", "starting_structure": "a calculated one from the Materials Project", "slab": {"atoms": 40, "thickness_A": 14.8, "surface_cell": {"a": 3.99, "b": 10.68, "gamma": 90.0}}}, "ground_state": {"method": "r²SCAN", "program": "dft", "energy_above_hull_meV_per_atom": 0, "magnetic_order": "antiferromagnetic"}, "notes_on_the_results": {"notes": ["Another cut of this face gives 1.73 J/m², as the mean of its two sides."]}, "run_times": {"this_property": ["The learned potential PET-OMat, first guess at the structure, which DFT may not use (10 atoms): 7 s on 4 vCPUs (AMD EPYC).", "The learned potential PET-OMat, screening and relaxations of candidate slabs, 4 runs: from 32 s (at most 96 atoms, 1 face) to 99 s (at most 96 atoms, 12 faces) on 16 vCPUs, summing to 4.1 min.", "r²SCAN relaxation in a fixed cell, 5 runs (spin-polarised, cell with vacuum): from 33 s (30 atoms, 50 k-points, 4 steps) to 3.4 min (30 atoms, 50 k-points, 5 steps) on 16 vCPUs, summing to 11 min.", "r²SCAN single point, 9 runs (spin-polarised): from 33 s (10 atoms, 1,372 k-points) to 5.2 min (40 atoms, 84 k-points, cell with vacuum) on 16 vCPUs, summing to 21 min.", "Together these used 9.6 vCPU-hours.", "These runs were for 5 cuts of its faces together."]}}